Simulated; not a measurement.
{"formula": "Fr2AgAuCl6", "space_group": "I4/mmm", "property": "relaxed structure and formation energy", "method": {"name": "r²SCAN+rVV10", "program": "dft", "known_error": "On compounds with a large volume per atom in our tests, it missed measured formation enthalpies by 0.06 eV per atom and volumes by 1.7% on average."}, "notes": ["A learned potential took the relaxation's first steps, and DFT finished it. No distortion of lower symmetry was looked for, except any that an order of spins or orbitals brings, so the crystal may be unstable against one.", "The values with spin–orbit coupling rest on a further run, with no atom moved. All the others leave it out.", "The hull is built from a list of measured and predicted phases of these elements, in the same method. Most of those were relaxed by a learned potential and then loosely by DFT, which in a few left the potential's cell as it was.", "A label such as Cl1 counts that element's sites, in the structure's order.", "Rough estimates, from structures that learned potentials relaxed, put some other structures of this formula higher, and DFT didn't calculate them.", "Nearly all the compounds of Fr from which the hull is built are copies of like elements' compounds, so a missing competing phase is likelier than usual.", "Francium has no stable isotope, so this crystal is radioactive.", "r²SCAN+rVV10 puts Cu's and Ag's filled d levels too high, so such a compound's gap is typically 1 to 2 eV too narrow, and can close."], "caution": "Some of these results are doubtful; see the notes after them.", "structure": {"cell": {"a": 7.253, "c": 11.071}, "sites": [["Fr", "4d", 0, 0.5, 0.25], ["Ag", "2a", 0, 0, 0], ["Au", "2b", 0, 0, 0.5], ["Cl", "4e", 0, 0, 0.2165], ["Cl", "8h", 0.2716, 0.2716, 0]], "relaxed_in": "r²SCAN+rVV10", "before_relaxation": {"source": "a guess, made by putting other elements into another crystal's structure, with its cell estimated from like compounds, by learned potentials and a fit to DFT's volumes", "space_group": "I4/mmm", "cell": {"a": 7.373, "c": 11.297}, "sites": [["Fr", "4d", 0, 0.5, 0.25], ["Ag", "2a", 0, 0, 0], ["Au", "2b", 0, 0, 0.5], ["Cl", "4e", 0, 0, 0.2134], ["Cl", "8h", 0.272, 0.272, 0]]}}, "values": {"formation_energy_eV_per_atom": -1.361, "energy_above_hull_meV_per_atom": 0, "band_gap_eV": 0.58, "gap_is_direct": false, "least_direct_gap_eV": 0.66, "density_g_per_cm3": 5.5, "volume_Å3_per_atom": 29.12, "magnetic_order": "none", "formation_energy_with_spin_orbit_eV_per_atom": -1.363, "band_gap_with_spin_orbit_eV": 0.6, "least_direct_gap_with_spin_orbit_eV": 0.68, "dimensions_of_bonding": 3, "is_polar": false, "nearest_neighbours_Å": {"Au–Cl": 2.34, "Ag–Cl": 2.4, "Fr–Cl": 3.65}, "neighbours": {"Fr": "12 Cl (4 at 3.65 and 8 at 3.78 Å) [FrCl₁₂ cuboctahedron]", "Ag": "6 Cl (2 at 2.40 and 4 at 2.79 Å, the nearest two 180° apart) [AgCl₆ octahedron, uneven bonds]", "Au": "6 Cl (4 at 2.34 and 2 at 3.14 Å) [AuCl₄ square]", "Cl1": "1 Ag at 2.40 Å, 1 Au at 3.14 Å (Ag–Cl–Au 180°) and 4 Fr at 3.65 Å", "Cl2": "1 Au at 2.34 Å, 1 Ag at 2.79 Å (Au–Cl–Ag 180°) and 4 Fr at 3.78 Å"}, "lowest_mixture_of_other_formulas": [{"formula": "FrAgCl3", "space_group": "I4/mmm", "share_of_atoms": 0.5, "formation_energy_eV_per_atom": -1.383, "structure_is_by_analogy": true}, {"formula": "FrAuCl3", "space_group": "I4/mmm", "share_of_atoms": 0.5, "formation_energy_eV_per_atom": -1.301, "structure_is_by_analogy": true}], "energy_above_that_mixture_meV_per_atom": -19}, "notes_on_the_results": {"notes": ["With a gap as narrow as this crystal's, r²SCAN+rVV10 can put the wrong valley lowest, as it does in Ge.", "Through its 6 Cl, Ag shares corners with 6 Au. Through its 6 Cl, Au shares corners with 6 Ag. That count leaves out Fr.", "The formation energy is relative to bcc Fr (a calculated form, as the solid has never been made), fcc Ag, fcc Au and Cl₂ molecules.", "The relaxed crystal is itself among the listed phases, one built by analogy with a form of Cs₂AgAuCl₆.", "No moments survive from a start with parallel spins.", "The band gap is indirect, from a point near k = (0.33, 0, 0) to a point near k = (0.5, 0, 0). At their nearest, the two edges' k-points lie 0.14 Å⁻¹ apart. The least direct gap lies at a point near k = (0.44, 0, 0). Here k is in the reciprocal axes of the conventional cell."]}, "run_times": {"relaxation_and_ground_state": ["The learned potential PET-MAD, first guess at the structure, which DFT may not use (10 atoms): 12 s on 4 vCPUs (AMD EPYC).", "r²SCAN+rVV10 single point, 4 runs (10 atoms): from 17 s (128 k-points) to 47 s (5×5×5 k-mesh) on 4 vCPUs, summing to 2.4 min.", "r²SCAN+rVV10 relaxation (10 atoms, 75 k-points, 4 steps): 2.1 min on 4 vCPUs (Intel Xeon).", "r²SCAN+rVV10 single point with band energies (10 atoms, 75 k-points, bands at 62 k-points): 8 s on 16 vCPUs (Intel Xeon).", "r²SCAN+rVV10 single point with band energies (10 atoms, 75 k-points, bands at 24 k-points): 44 s on 4 vCPUs (Intel Xeon).", "r²SCAN+rVV10+SOC single point with band energies (10 atoms, 75 k-points, bands at 11 k-points): 45 s on 16 vCPUs (Intel Xeon).", "Together these used 36 vCPU-minutes."]}}